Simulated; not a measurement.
{"formula": "Sc4SeS5", "space_group": "C2/m", "property": "point defect", "of": {"defect": "Sc vacancy", "site": ["Sc", "4i", 0.495, 0, 0.7297]}, "method": {"name": "HSE06 supercell at one k-point, with the atoms held where r²SCAN left them after a search in PBEsol, and corrected for its size", "program": "VASP 6.6.1, with our DFT code for the band gap and the permittivities, and pydefect 0.10.1 for the correction"}, "notes": ["Only the nearest neighbours are listed, so longer bonds may be left out."], "caution": "Some of these results are doubtful; see the notes after them.", "structure": {"cell": {"a": 16.132, "b": 3.732, "c": 7.65, "beta": 105.49}, "sites": [["Sc", "4i", 0.1809, 0, 0.1175], ["Sc", "4i", 0.495, 0, 0.7297], ["Se", "2a", 0, 0, 0], ["S", "2c", 0, 0, 0.5], ["S", "4i", 0.3386, 0, 0.1343], ["S", "4i", 0.3379, 0, 0.674]], "relaxed_in": "r²SCAN", "starting_structure": "a calculated one from the Alexandria database"}, "values": {"host_band_gap_eV": 0.99, "stable_charges": [1, -1, -2, -3], "transition_levels": [{"charges": "+1/-1", "above_valence_band_eV": 0.82, "below_conduction_band_eV": 0.17}, {"charges": "-1/-2", "above_valence_band_eV": 0.86, "below_conduction_band_eV": 0.13}, {"charges": "-2/-3", "above_valence_band_eV": 0.91, "below_conduction_band_eV": 0.08}]}, "ground_state": {"method": "r²SCAN", "program": "our DFT code", "energy_above_hull_meV_per_atom": 95, "magnetic_order": "none"}, "notes_on_the_results": {"notes": ["Charges from +1 to −3 were calculated, in a supercell of 50 atoms whose images lie 9.8 Å apart. There, at one mean-value k-point, away from Γ, VASP relaxed 33 defect structures with PBEsol, and then, with r²SCAN, the best at each charge that the defect held. A relaxation stops, often at its first step in the second functional, once it is predicted to gain under 4 meV more in the first or 8 meV in the second, and that gain is counted. One that runs out of steps may have up to 50 meV left. The size correction (after Kumagai and Oba) uses a static permittivity of 14 to 21 by axis, from our DFT code's perturbation theory with r²SCAN. That functional gives this crystal a direct gap of only 0.44 eV, so the permittivity is a rough one, from a coarse k-mesh that avoids the points of high symmetry. Of two sites it is on the one that is lowest at a charge of −3, by 1.94 eV in PBEsol. Its other charges were started only there, and on another site its levels may differ.", "VASP then ran HSE06 on four of the defect's structures and on the perfect cell, with the atoms held. Those are the states that were stable in r²SCAN or might become so, and the hybrid hasn't tested any other charge. The valence-band top is the perfect cell's highest level, moved by r²SCAN's step from its k-point to the true top, and the gap of 1.0 eV is HSE06's by our DFT code.", "As the Fermi level rises through the gap, the defect's charge goes from +1 to −1, then −2, then −3. (+1/−1) lies 0.82 eV above the valence-band top and 0.17 eV below the conduction-band bottom. It takes more than one electron at once (negative U), and there the charge 0 lies 0.15 eV higher by a hydrogen-like estimate. (−1/−2) lies 0.86 eV above the valence-band top and 0.13 eV below the conduction-band bottom. (−2/−3) lies 0.91 eV above the valence-band top and 0.08 eV below the conduction-band bottom.", "Counting from the valence-band top, the study from r²SCAN's energies, in the same gap, has (+1/−2) at 0.68 eV; (−2/−3) at 0.80 eV.", "At a charge of −3, its 4 nearest S (at first 2.46 to 2.61 Å away) move about 0.15 Å outwards, and its 2 nearest Se (at first 2.77 Å away) move by under 0.05 Å on average. At a charge of −2, with one unpaired electron and 78% of the atoms' spin on one S, its 4 nearest S (at first 2.46 to 2.61 Å away) move about 0.1 Å outwards, and its 2 nearest Se (at first 2.77 Å away) move by under 0.05 Å on average. At a charge of −1, its 4 nearest S (at first 2.46 to 2.61 Å away) move by up to 0.1 Å outwards and 0.7 Å inwards, and its 2 nearest Se (at first 2.77 Å away) move by up to 0.2 Å outwards and 0.5 Å inwards, and one S and one Se have formed a bond of 2.27 Å. At a charge of +1, one S atom nearby moves 2.2 Å, and then has 2 S at 2.07 to 2.15 Å.", "At a charge of −1 or above, the vacancy's holes can bond the anions around it in many ways. So further starting structures brought those anions together, or moved one towards the empty site. The most promising new structures, if any, were also relaxed in r²SCAN, and count where it finds them clearly lower. A still lower one isn't ruled out. That near the conduction-band bottom, and at so high a charge, (−1/−2) and (−2/−3) may not lie in the gap at all, given the error of the correction for the cell's size.", "The charge −2 is stable by only 0.03 eV, which is within this method's error, so it may not be stable at all.", "The remaining notes are on the crystal's structure and ground state.", "In r²SCAN, a gap as narrow as this crystal's is often half the real one, or less."], "on_the_method": {"known_error": "This sort of defect wasn't checked systematically, but donors' levels deeper than 0.1 eV were 0.3 eV from measured ones on average, and anion vacancies' 0.5 eV."}}, "run_times": {"this_property": ["Our DFT code, r²SCAN single point (10 atoms, 36 k-points): 7 s on 4 vCPUs (AMD EPYC).", "Our DFT code, HSE06 single point with band energies (10 atoms, 80 k-points, bands at 2 k-points): 2.3 min on 16 vCPUs (AMD EPYC).", "Our DFT code, r²SCAN single point with band energies (10 atoms, 96 k-points, bands at 4 k-points): 12 s on 4 vCPUs (AMD EPYC).", "Our DFT code, r²SCAN DFPT permittivity and Born charges with their ground state (10 atoms, 36 k-points): 82 s on 16 vCPUs (AMD EPYC).", "Our DFT code, r²SCAN DFPT Γ-point phonons with their ground state (10 atoms, 36 k-points): 5.0 min on 16 vCPUs (AMD EPYC).", "pydefect, finite-size charge corrections, 40 runs: 2 to 5 s each on 4 vCPUs, summing to 96 s.", "Its runs, timed or not, include those on the perfect crystal, and the semilocal search for the defect's structures."]}}